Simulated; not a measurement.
{"formula": "Zr12Zn3Al", "space_group": "P4/mmm", "property": "plasma frequency and Fermi velocity", "method": {"name": "r²SCAN", "program": "The DFT code and BoltzTraP2 26.3.1", "known_error": "In our tests on 28 metals, its plasma frequencies missed the measured ones by 13% in the median and were mostly too high, most of all in the magnets Fe and FeSn, at 1.7 and 2.6 times the measured."}, "notes": ["BoltzTraP2 interpolated the bands from 2904 irreducible k-points. The sums over the Fermi surface are at 300 K, without spin–orbit coupling. The plasma frequency is Drude's, unscreened. All electrons are taken to have one mean free path λ, which isn't calculated. Correlations that make electrons heavier are left out."], "structure": {"cell": {"a": 4.352, "c": 17.401}, "sites": [["Zr", "1a", 0, 0, 0], ["Zr", "1b", 0, 0, 0.5], ["Zr", "2g", 0, 0, 0.2487], ["Zr", "4i", 0, 0.5, 0.1248], ["Zr", "4i", 0, 0.5, 0.3746], ["Zn", "1c", 0.5, 0.5, 0], ["Zn", "2h", 0.5, 0.5, 0.2486], ["Al", "1d", 0.5, 0.5, 0.5]], "relaxed_in": "r²SCAN", "starting_structure": "a calculated one from the Alexandria database"}, "values": {"plasma_frequency_eV": 3.15, "rms_fermi_velocity_1e5_m_per_s": 3.06, "resistivity_times_mean_free_path_1e-16_ohm_m2": 16.3, "lowest_plasma_frequency_eV": 3.11, "highest_plasma_frequency_eV": 3.23, "resistivity_times_mean_free_path_along_best_axis_1e-16_ohm_m2": 16.1, "resistivity_times_mean_free_path_along_worst_axis_1e-16_ohm_m2": 16.7}, "ground_state": {"method": "r²SCAN", "program": "dft", "energy_above_hull_meV_per_atom": 24, "magnetic_order": "none"}, "notes_on_the_results": {"notes": ["The plasma frequency is 3.11 eV in the ab plane and 3.23 along c, with a root mean square of 3.15. On their own k-mesh, these sums have 0.84 states per eV and atom at the Fermi level.", "The resistivity times λ is 16.1 × 10⁻¹⁶ Ω m² in the ab plane and 16.7 along c, with a harmonic mean of 16.3."]}, "run_times": {"this_property": ["r²SCAN single point with band energies, 13 runs (16 atoms, 243 k-points): from 11 s (bands at 40 k-points) to 63 s (bands at 1,088 k-points) on 16 vCPUs (AMD EPYC), summing to 7.5 min.", "BoltzTraP2, band interpolation and Boltzmann transport, 6 runs (16 atoms, 13 bands): from 3 s (180 irreducible k-points) to 70 s (2,904 irreducible k-points) on 4 vCPUs (AMD EPYC), summing to 97 s.", "Together these used 2.1 vCPU-hours."]}}